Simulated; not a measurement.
{"formula": "LiPbYCl6", "space_group": "P-31c", "property": "Bader charges", "method": {"name": "r²SCAN+rVV10, with Bader's analysis of the density", "program": "our DFT code", "known_error": "In our tests on over 100 crystals, our DFT code's and VASP's mean charges of an element differed by 0.01 e in the median, and by about 0.3 e at most, in perchlorates, where our DFT code's match a calculation with all the electrons."}, "notes": ["A Bader charge is not an oxidation state: in a salt it's usually smaller, and in an alloy it also counts how the atoms share the space.", "Our own script averages the atoms' charges, and gives any maximum of the density on a bond between two like atoms of a non-metal or metalloid to those atoms.", "The values leave out spin–orbit coupling.", "The remaining notes are on the crystal's structure and ground state.", "The gap of a halide in r²SCAN+rVV10 is typically 25 to 35% too narrow, by our tests.", "With spin–orbit coupling a gap in r²SCAN+rVV10 is usually too narrow, so it needn't be nearer the real one than the gap without."], "structure": {"cell": {"a": 6.656, "c": 12.399}, "sites": [["Li", "2c", "1/3", "2/3", 0.25], ["Pb", "2b", 0, 0, 0], ["Y", "2d", "2/3", "1/3", 0.25], ["Cl", "12i", 0.0091, 0.3633, 0.1313]], "relaxed_in": "r²SCAN+rVV10", "starting_structure": "a calculated one from the Alexandria database"}, "values": {"mean_charges_e": {"Li": 0.91, "Pb": 1.39, "Y": 2.19, "Cl": -0.75}, "mean_basin_volumes_Å3": {"Li": 3.6, "Pb": 24.2, "Y": 13.9, "Cl": 32.5}}, "ground_state": {"method": "r²SCAN+rVV10", "program": "our DFT code", "energy_above_hull_meV_per_atom": 24, "magnetic_order": "none"}, "run_times": {"this_property": ["Our DFT code, r²SCAN+rVV10 single point with Bader charges (18 atoms, 108 k-points): 15 s on 16 vCPUs (Intel Xeon)."]}}